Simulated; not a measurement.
{"formula": "TiMnIrSi", "space_group": "F-43m", "property": "lattice thermal conductivity", "of": {"temperature_K": 300}, "method": {"name": "the phonons' Boltzmann equation with three-phonon, four-phonon and isotope scattering, and wave-like tunnelling between branches, on forces from r²SCAN", "program": "The DFT code, phono3py 4.13 and FourPhonon 1.3, with our own scripts for the force constants", "known_error": "In our test of r²SCAN near 300 K on 44 crystals that are bonded in three dimensions, it lay typically 13% above single crystals' measured values and 50% above polycrystals', and one in ten was off by a factor of 2."}, "notes": ["The conductivity is a mean over directions, for the perfect lattice as it is at 0 K, whether or not that survives to this temperature.", "The force constants were fitted to the forces in 84 randomly displaced supercells, with Born charges found by perturbation theory with r²SCAN.", "The strongest bonds set the cubic forces' share, which says little of a loosely held atom.", "The carriers' medians are weighted by the heat that each mode carries, and that of the free path needn't be the product of the other two. These medians follow whichever modes still carry the heat, so more scattering can raise them.", "Branches are counted from the lowest at each wavevector.", "The phonons' mesh has 3,375 wavevectors, and a listed mode's share of the heat is that of all its equivalent wavevectors together. The modes nearest Γ also stand for the longer waves that the mesh misses, so their shares, and those of the lowest frequencies, depend on the mesh.", "Tunnelling between branches is in the conductivity, and is left out of the shares of the heat and of the medians.", "The grains' walls are taken to scatter every phonon.", "The crystal is taken as perfectly ordered, and any mixing of its elements on one kind of site, as in a solid solution, would usually lower the conductivity, and greatly if their masses differ widely.", "Wavevectors q are in the reciprocal axes of the conventional cell.", "The values leave out spin–orbit coupling.", "The remaining notes are on the crystal's structure and ground state.", "In an intermetallic compound, boride, carbide or silicide of a transition metal, the gap in r²SCAN can be too wide as well as too narrow."], "values": {"conductivity_W_per_m_K": 18, "isotopically_pure_conductivity_W_per_m_K": 18, "conductivity_in_100_nm_grains_W_per_m_K": 11, "frequency_below_which_heat_is_carried_in_100_nm_grains_cm-1": {"50%": 114, "90%": 301}, "percent_of_heat_by_the_lowest_three_branches_in_100_nm_grains": 73, "lattice_thermal_diffusivity_mm2_per_s": 6.1, "isochoric_heat_capacity_MJ_per_m3_K": 2.87, "heat_carriers": {"median_free_path_nm": 59, "median_speed_km_per_s": 3.1, "median_lifetime_ps": 16, "percent_of_heat_capacity_that_carries_half_the_heat": 1.8}, "frequency_below_which_heat_is_carried_cm-1": {"50%": 93, "90%": 284}, "percent_of_heat_by_frequency_cm-1": {"0 to 50": 21, "50 to 100": 34, "100 to 150": 26, "150 to 200": 1, "200 to 250": 2, "250 to 300": 9, "300 to 350": 4, "over 350": 2}, "percent_of_heat_by_branch": {"1": 23, "2": 26, "3": 34, "4": 1, "5": 1, "6": 3, "7 to 12": 13}, "modes_that_carry_the_most_heat": [{"branch": 3, "at": "q = (1/15, 1/15, 1/15)", "equivalent_wavevectors": 8, "frequency_cm-1": 41, "speed_km_per_s": 6.2, "lifetime_ps": 62, "percent_of_heat": 4.8}, {"branch": 3, "at": "q = (1/5, 1/15, 1/15)", "equivalent_wavevectors": 24, "frequency_cm-1": 78, "speed_km_per_s": 5.7, "lifetime_ps": 31, "percent_of_heat": 4.4}, {"branch": 3, "at": "q = (2/15, 0, 0)", "equivalent_wavevectors": 6, "frequency_cm-1": 49, "speed_km_per_s": 6.3, "lifetime_ps": 74, "percent_of_heat": 4.2}, {"branch": 3, "at": "q = (2/15, 2/15, 0)", "equivalent_wavevectors": 12, "frequency_cm-1": 67, "speed_km_per_s": 5.8, "lifetime_ps": 35, "percent_of_heat": 2.9}, {"branch": 1, "at": "q = (1/15, 1/15, 1/15)", "equivalent_wavevectors": 8, "frequency_cm-1": 24, "speed_km_per_s": 3.6, "lifetime_ps": 90, "percent_of_heat": 2.4}, {"branch": 2, "at": "q = (1/15, 1/15, 1/15)", "equivalent_wavevectors": 8, "frequency_cm-1": 24, "speed_km_per_s": 3.6, "lifetime_ps": 90, "percent_of_heat": 2.4}, {"branch": 3, "at": "q = (1/5, 1/5, 1/15)", "equivalent_wavevectors": 24, "frequency_cm-1": 98, "speed_km_per_s": 5.0, "lifetime_ps": 18, "percent_of_heat": 1.8}, {"branch": 3, "at": "q = (1/3, 1/5, 1/15)", "equivalent_wavevectors": 48, "frequency_cm-1": 125, "speed_km_per_s": 3.8, "lifetime_ps": 15, "percent_of_heat": 1.6}], "heat_capacity_weighted_anharmonic_linewidth_percent_of_frequency": 0.48, "cubic_forces_at_classical_thermal_displacements_percent_of_harmonic": 11, "four_phonon_percent_of_heat_carrying_phonons_scattering": 3, "tunnelling_percent_of_conductivity": 1}, "structure": {"cell": {"a": 5.88}, "sites": [["Ti", "4a", 0, 0, 0], ["Mn", "4c", 0.25, 0.25, 0.25], ["Ir", "4d", 0.75, 0.75, 0.75], ["Si", "4b", 0.5, 0.5, 0.5]], "relaxed_in": "r²SCAN", "starting_structure": "a calculated one from the Open Quantum Materials Database"}, "ground_state": {"method": "r²SCAN", "program": "dft", "energy_above_hull_meV_per_atom": 80, "magnetic_order": "none"}, "notes_on_the_results": {"notes": ["The conductivity would be 4% higher without four-phonon scattering, and 3% lower in the relaxation-time approximation.", "Our own correction for the longest sound waves, which phono3py's mesh samples poorly, gives 8% of the conductivity.", "By the fitted force constants, the lowest optical mode at Γ is 248 cm⁻¹, with 40% of its kinetic energy on Ir, 21% on Mn, 20% on Ti and 18% on Si; and the lowest mode of the waves that double the cell, at L, is 122 cm⁻¹, moving the atoms mostly across the wavevector, with 86% of its kinetic energy on Ir and 10% on Ti. A mode can be low because its atoms are heavy, so these shares needn't show which atom is held most loosely.", "A separate calculation of its harmonic spectrum, by frozen waves, found no imaginary mode at its own wavevectors."]}, "run_times": {"this_property": ["Drawing of randomly displaced supercells: 1 s on 4 vCPUs (AMD EPYC).", "r²SCAN single point, 84 runs: from 11 s (16 atoms, 3×3×3 k-mesh) to 36 s (32 atoms, 18 k-points) on 4 vCPUs (AMD EPYC), summing to 30 min.", "r²SCAN single point, 4 runs (32 atoms): from 18 s (36 k-points) to 23 s (48 k-points) on 16 vCPUs (AMD EPYC), summing to 83 s.", "r²SCAN DFPT permittivity and Born charges with their ground state (4 atoms, 9×9×9 k-mesh, further k-points of its own for the field's response): 15 s on 4 vCPUs (AMD EPYC).", "phono3py and FourPhonon, phonon Boltzmann transport with three-phonon scattering and randomly sampled four-phonon processes, after a fit of force constants to given forces (4 atoms, 3,375 three-phonon q-points): 93 s on 16 vCPUs (AMD EPYC).", "Together these used 2.8 vCPU-hours."]}}